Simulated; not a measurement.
{"material": "amorphous SiO₂/largely crystalline HfO₂ with an oxide layer of 50% Tb and 50% Zr", "family": "dipole layers between amorphous silica and largely crystalline hafnia", "design": {"dopant": "Zr", "codopant": "Tb", "share": 50}, "added_cations_1e14_per_cm2": {"Tb": 3.63, "Zr": 3.63}, "method": "Learned potentials made this structure. NEP89 quenched the two films, and PET-MAD relaxed them, and then, with every mass set to 25 u, melted the middle of the stack at 5000 K, held it at 3200 K for 4.5 ps, cooled it to 1400 K in 9 ps and then to 100 K, and relaxed it. r²SCAN in our DFT code at 500 eV (PAW, Γ point, dipole correction) then relaxed it for up to 12 steps, towards 0.12 eV/Å. Atoms tagged 0 stayed where the potentials put them, and those tagged 2 moved as one body. The undoped stacks' and crystalline oxides' values were calculated beforehand in our DFT code, with the same PAW files. A threshold shift is the vacuum step of a blank, which is the same stack with a layer of HfO₂, less this stack's. The learned potential is poor for open 4f shells, so it melted Y in place of Tb, and only the DFT relaxation tells the two apart. There Tb is trivalent, with its 4f electrons held in the core, so their levels are left out of the gap.", "check_against_measurements": "This method missed its check: for six elements, differences between mean shifts were 0.32 V off, where 0.25 was allowed and predicting no change gives 0.44. That supports a large change's direction, and not its size. The other quantities are unchecked. No measured shift was compared for Tb. No measured shift was compared for Zr.", "limits": "There is no silicon channel, gate metal or fixed charge, and the layer was put at the interface by hand. The potentials have no explicit long-range electrostatics. PET-MAD's energies favour large dipoles more than r²SCAN's do, so it probably exaggerates differences between layers. The slab's free faces can set its gap. The melt's height is fixed by an assumed volume for each oxide, which the added thickness mostly repeats.", "note": "This is one small glass. Its step scatters from glass to glass by 0.6 to 1.2 V, depending on the layer, so only the mean of many is a prediction. A state's shares are as our DFT code divides it among the atoms, and another division would give other shares.", "caution": "Some of these results are doubtful; see the notes after them.", "zero_of_the_shifts": "The blank only adds HfO₂ to HfO₂, which should shift nothing, yet its vacuum step lies 0.26 ± 0.05 V from that of the stack with no layer, for an unknown cause. So the zero of these shifts is unsure by about that much, and those from the blank were mostly more negative than the measured ones.", "threshold_shift_of_all_cells_V": {"mean": -0.348, "standard_error": 0.06, "cells": 125, "mean_from_the_stack_with_no_layer": -0.085}, "r2SCAN": {"vacuum_step_hafnia_less_silica_eV": 0.042, "slab_gap_eV": 3.975, "highest_filled_state_shares": {"O": 0.95, "Si": 0.01, "Hf": 0.03, "Tb": 0.01, "Zr": 0.01}, "lowest_empty_state_shares": {"O": 0.72, "Si": 0.27, "Hf": 0.0, "Tb": 0.01, "Zr": 0.0}, "threshold_shift_V": -1.332, "largest_force_left_eV_per_angstrom": 0.107, "dopants": {"Tb": {"effective_coordination_number": 5.32, "oxygen_bond_angstrom": 2.26, "share_of_its_oxygens_on_Si": 0.47, "share_of_its_oxygens_on_Hf": 0.53}, "Zr": {"effective_coordination_number": 5.92, "oxygen_bond_angstrom": 2.132, "share_of_its_oxygens_on_Si": 0.14, "share_of_its_oxygens_on_Hf": 0.81}}, "Si_O_Si_bridges": 42, "oxygens_on_one_Si": 11, "O_O_bonds": 0}, "structure_from_the_learned_potentials": {"cell_angstrom": [10.5, 10.5, 29.0], "elements": "O Si O Si O O O Si Si Si Si O O O O O O O Si O O O O O O O O Si Si O O O Si Si Si Si O O O O O Si O Si Si O O Si O O O Si Si Si O O Si O O O O O O O O O O Si Si O O Si O O O Hf Hf O O O O Hf Hf O O Hf O O O Hf Hf O Hf O O O O O O Hf Hf Hf O Hf Hf O O O O O O O O O Hf Hf Hf O O O O Hf Hf O O O Hf O O Hf O Hf Hf O Hf O O O O Hf O O O O O Tb Zr O Tb O O Zr O Tb O O O O Tb O O Zr O O Zr O", "tags": "0001110010001000011100110010001011000011000011100001111111001111101111101221112211222212211111211122221112111111111222212222221111212121221222221111111111111111111111", "positions_angstrom": [[5.39, 8.342, 5.75], [2.246, 3.444, 5.834], [2.34, 6.485, 7.818], [2.327, 8.708, 11.596], [9.154, 5.226, 10.611], [7.15, 1.633, 12.419], [1.194, 2.421, 5.116], [0.856, 8.887, 6.332], [7.831, 4.522, 9.996], [4.861, 2.137, 6.448], [2.404, 6.354, 6.189], [0.125, 1.775, 7.441], [9.802, 10.098, 10.201], [1.341, 10.381, 5.895], [5.27, 7.155, 8.066], [6.27, 3.005, 6.46], [5.158, 4.375, 8.309], [3.267, 3.543, 9.96], [2.127, 3.151, 11.044], [6.033, 9.659, 13.088], [3.773, 2.955, 5.541], [7.704, 4.504, 8.344], [1.268, 5.814, 14.32], [6.018, 4.406, 13.265], [3.962, 6.274, 5.82], [1.108, 8.76, 7.93], [2.398, 8.022, 10.105], [6.443, 4.4, 7.313], [5.823, 9.786, 6.364], [7.312, 9.922, 5.775], [7.3, 0.402, 10.094], [1.628, 7.661, 5.594], [6.762, 5.656, 12.539], [6.948, 1.777, 10.846], [0.986, 2.712, 8.421], [5.941, 8.342, 8.921], [6.418, 5.698, 6.321], [5.719, 9.681, 7.992], [1.616, 10.171, 11.382], [1.496, 7.859, 12.692], [4.353, 1.982, 8.0], [0.433, 1.247, 5.938], [5.031, 0.62, 5.89], [8.786, 10.09, 6.328], [1.76, 7.364, 14.254], [5.436, 8.496, 10.446], [3.783, 8.817, 12.244], [1.553, 7.498, 8.832], [9.752, 8.802, 6.064], [9.444, 0.815, 5.476], [1.853, 4.984, 5.499], [5.484, 3.745, 14.68], [0.161, 5.129, 10.101], [5.388, 8.544, 12.115], [2.491, 2.632, 12.46], [4.015, 4.516, 14.853], [0.362, 0.582, 10.966], [5.569, 2.405, 10.263], [0.121, 3.906, 9.069], [8.699, 10.322, 7.943], [7.613, 8.417, 9.225], [5.958, 7.07, 12.612], [8.391, 2.038, 14.838], [0.397, 6.58, 9.471], [1.328, 1.907, 9.923], [2.088, 3.343, 7.433], [1.194, 4.516, 11.204], [8.354, 9.877, 9.426], [4.598, 3.087, 9.167], [8.043, 2.97, 10.488], [6.706, 5.249, 10.907], [5.295, 6.881, 6.464], [0.582, 8.076, 15.154], [7.602, 0.524, 23.88], [7.274, 9.274, 22.066], [4.777, 5.693, 19.706], [6.964, 0.624, 14.343], [0.396, 2.389, 18.249], [10.043, 0.529, 23.829], [4.746, 9.28, 21.87], [1.514, 3.456, 16.448], [1.977, 3.92, 18.474], [0.912, 4.024, 22.355], [2.351, 4.023, 23.882], [4.792, 7.529, 23.828], [8.748, 5.774, 23.455], [5.554, 0.525, 20.05], [7.602, 4.024, 23.884], [2.025, 2.274, 22.067], [9.597, 2.255, 19.732], [6.925, 0.57, 18.186], [5.94, 4.027, 20.249], [9.923, 2.602, 16.249], [5.787, 9.2, 18.185], [2.352, 0.523, 23.881], [2.972, 2.043, 18.68], [0.501, 9.122, 18.046], [5.914, 2.414, 18.19], [7.274, 2.275, 22.068], [3.497, 5.773, 23.456], [3.498, 9.272, 23.455], [6.162, 4.026, 22.356], [3.306, 7.468, 14.748], [9.948, 5.782, 19.757], [9.698, 9.286, 16.081], [2.024, 9.274, 22.067], [0.465, 0.506, 20.108], [8.704, 7.36, 19.318], [2.849, 9.65, 19.062], [6.388, 5.795, 18.272], [3.399, 4.131, 20.039], [0.643, 4.004, 20.216], [10.22, 1.594, 11.973], [8.712, 7.386, 16.394], [7.275, 3.971, 17.768], [0.911, 0.524, 22.356], [8.748, 2.275, 23.457], [10.043, 4.029, 23.825], [9.997, 2.281, 21.871], [3.397, 7.676, 17.22], [7.603, 7.524, 23.881], [0.912, 7.524, 22.353], [8.747, 9.274, 23.456], [2.352, 7.523, 23.879], [9.996, 9.283, 21.869], [9.996, 5.783, 21.87], [4.622, 2.472, 19.774], [8.402, 9.551, 17.819], [8.936, 4.426, 16.653], [1.968, 7.708, 18.608], [2.024, 5.773, 22.067], [4.604, 9.058, 19.824], [6.162, 7.524, 22.355], [0.096, 0.637, 16.346], [6.161, 0.524, 22.355], [0.599, 7.616, 20.268], [7.275, 5.773, 22.069], [10.043, 7.529, 23.826], [3.417, 7.272, 19.927], [3.497, 2.273, 23.457], [4.747, 2.28, 21.873], [4.792, 4.028, 23.828], [4.793, 0.526, 23.827], [4.746, 5.783, 21.871], [8.663, 4.183, 19.417], [9.581, 5.844, 15.039], [9.671, 9.358, 19.662], [2.887, 0.143, 16.441], [2.023, 3.75, 14.357], [10.315, 3.649, 14.443], [6.291, 0.202, 16.226], [4.387, 6.117, 16.198], [5.911, 7.498, 20.254], [8.877, 3.021, 12.956], [8.25, 5.537, 13.228], [8.491, 9.835, 14.707], [8.375, 0.558, 19.851], [0.951, 5.851, 18.35], [4.478, 9.304, 16.068], [5.496, 2.17, 14.572], [6.194, 4.428, 16.001], [1.713, 0.548, 17.885], [8.387, 2.093, 17.762], [3.717, 5.141, 17.85], [7.244, 7.641, 17.744], [5.867, 7.432, 16.144]]}, "structure_after_r2SCAN": {"cell_angstrom": [10.5, 10.5, 29.0], "elements": "O Si O Si O O O Si Si Si Si O O O O O O O Si O O O O O O O O Si Si O O O Si Si Si Si O O O O O Si O Si Si O O Si O O O Si Si Si O O Si O O O O O O O O O O Si Si O O Si O O O Hf Hf O O O O Hf Hf O O Hf O O O Hf Hf O Hf O O O O O O Hf Hf Hf O Hf Hf O O O O O O O O O Hf Hf Hf O O O O Hf Hf O O O Hf O O Hf O Hf Hf O Hf O O O O Hf O O O O O Tb Zr O Tb O O Zr O Tb O O O O Tb O O Zr O O Zr O", "tags": "0001110010001000011100110010001011000011000011100001111111001111101111101221112211222212211111211122221112111111111222212222221111212121221222221111111111111111111111", "positions_angstrom": [[5.39, 8.342, 5.75], [2.246, 3.444, 5.834], [2.34, 6.485, 7.818], [2.147, 8.683, 11.575], [9.129, 5.162, 10.628], [6.969, 1.51, 12.275], [1.194, 2.421, 5.116], [0.856, 8.887, 6.332], [7.795, 4.52, 9.975], [4.861, 2.137, 6.448], [2.404, 6.354, 6.189], [0.125, 1.775, 7.441], [9.695, 10.122, 10.242], [1.341, 10.381, 5.895], [5.27, 7.155, 8.066], [6.27, 3.005, 6.46], [5.158, 4.375, 8.309], [3.172, 3.585, 9.882], [2.091, 3.092, 10.993], [5.795, 9.585, 12.959], [3.773, 2.955, 5.541], [7.704, 4.504, 8.344], [0.933, 5.654, 14.093], [5.746, 4.281, 12.993], [3.962, 6.274, 5.82], [1.108, 8.76, 7.93], [2.369, 8.084, 10.072], [6.443, 4.4, 7.313], [5.823, 9.786, 6.364], [7.312, 9.922, 5.775], [7.179, 0.42, 9.928], [1.628, 7.661, 5.594], [6.523, 5.587, 12.423], [6.796, 1.745, 10.732], [0.986, 2.712, 8.421], [5.941, 8.342, 8.921], [6.418, 5.698, 6.321], [5.719, 9.681, 7.992], [1.483, 10.172, 11.426], [1.217, 7.77, 12.519], [4.353, 1.982, 8.0], [0.433, 1.247, 5.938], [5.031, 0.62, 5.89], [8.786, 10.09, 6.328], [1.399, 7.201, 14.067], [5.314, 8.479, 10.391], [3.586, 8.714, 12.25], [1.553, 7.498, 8.832], [9.752, 8.802, 6.064], [9.444, 0.815, 5.476], [1.853, 4.984, 5.499], [5.082, 3.628, 14.364], [0.151, 5.102, 10.138], [5.176, 8.452, 12.038], [2.467, 2.45, 12.346], [3.646, 4.452, 14.513], [0.259, 0.609, 10.996], [5.412, 2.406, 10.266], [0.121, 3.906, 9.069], [8.699, 10.322, 7.943], [7.587, 8.411, 9.249], [5.705, 6.974, 12.512], [7.969, 2.007, 14.678], [0.42, 6.55, 9.5], [1.3, 1.881, 9.89], [2.088, 3.343, 7.433], [1.164, 4.453, 11.241], [8.3, 9.89, 9.414], [4.524, 3.117, 9.141], [7.895, 2.951, 10.425], [6.628, 5.282, 10.778], [5.295, 6.881, 6.464], [0.192, 7.885, 14.956], [6.991, 0.35, 23.51], [6.663, 9.1, 21.697], [4.17, 5.54, 19.362], [6.61, 0.554, 14.16], [-0.116, 2.238, 17.987], [9.432, 0.355, 23.459], [4.134, 9.106, 21.5], [1.118, 3.21, 16.206], [1.454, 3.754, 18.195], [0.301, 3.85, 21.985], [1.74, 3.849, 23.512], [4.181, 7.355, 23.459], [8.137, 5.6, 23.085], [4.99, 0.352, 19.706], [6.991, 3.85, 23.514], [1.414, 2.1, 21.698], [9.022, 2.072, 19.41], [6.402, 0.414, 17.916], [5.38, 3.885, 19.846], [9.467, 2.477, 16.052], [5.285, 9.06, 17.853], [1.741, 0.349, 23.512], [2.447, 1.863, 18.36], [-0.018, 8.938, 17.707], [5.387, 2.244, 17.852], [6.663, 2.101, 21.698], [2.886, 5.599, 23.086], [2.886, 9.098, 23.085], [5.551, 3.852, 21.987], [2.924, 7.318, 14.579], [9.394, 5.61, 19.388], [9.26, 9.14, 15.814], [1.413, 9.1, 21.697], [-0.105, 0.326, 19.751], [8.137, 7.17, 18.964], [2.274, 9.471, 18.751], [5.727, 5.676, 17.842], [2.834, 3.944, 19.744], [0.074, 3.871, 19.868], [10.12, 1.695, 11.919], [8.247, 7.292, 16.103], [6.74, 3.818, 17.545], [0.3, 0.35, 21.986], [8.137, 2.101, 23.087], [9.432, 3.855, 23.456], [9.386, 2.107, 21.501], [3.082, 7.502, 17.053], [6.992, 7.35, 23.511], [0.301, 7.35, 21.984], [8.136, 9.1, 23.086], [1.741, 7.349, 23.51], [9.385, 9.109, 21.5], [9.384, 5.609, 21.5], [4.077, 2.298, 19.421], [7.902, 9.419, 17.503], [8.481, 4.308, 16.516], [1.446, 7.529, 18.255], [1.413, 5.599, 21.697], [4.035, 8.873, 19.454], [5.55, 7.35, 21.986], [-0.38, 0.506, 16.093], [5.55, 0.35, 21.985], [0.028, 7.436, 19.887], [6.664, 5.599, 21.699], [9.432, 7.355, 23.456], [2.801, 7.1, 19.656], [2.886, 2.099, 23.087], [4.136, 2.106, 21.503], [4.181, 3.854, 23.458], [4.182, 0.352, 23.458], [4.134, 5.609, 21.502], [8.074, 4.018, 19.173], [9.293, 5.729, 14.973], [9.137, 9.178, 19.32], [2.381, -0.063, 16.126], [1.658, 3.562, 14.144], [9.949, 3.566, 14.321], [5.838, 0.078, 15.948], [4.067, 5.933, 15.991], [5.325, 7.315, 19.874], [8.538, 3.031, 12.842], [7.974, 5.44, 13.146], [8.169, 9.79, 14.403], [7.811, 0.371, 19.561], [0.399, 5.69, 17.95], [4.032, 9.146, 15.738], [5.071, 2.059, 14.243], [5.772, 4.269, 15.706], [1.21, 0.385, 17.564], [7.869, 1.947, 17.513], [3.161, 4.934, 17.536], [6.733, 7.526, 17.414], [5.475, 7.322, 15.766]]}, "notes_on_the_results": {"known_limit": "Where our DFT code holds a lanthanide's 4f shell in the core, it uses pslibrary's PAW files with an added f projector. That projector was set by agreement with VASP, so a repeat in VASP isn't wholly independent. "}, "run_times": ["melt and quench of 2 cells with the learned potential PET-MAD, 64 runs (166 atoms): 2,493 to 5,575 s each on 4 vCPUs (AMD EPYC, Intel Xeon).", "r²SCAN relaxation in our DFT code, 127 runs (166 atoms): 112 to 939 s each on 16 vCPUs (AMD EPYC, Intel Xeon).", "HSE06 single point in our DFT code, 4 runs (166 atoms): 434 to 899 s each on 16 vCPUs (AMD EPYC, Intel Xeon)."]}